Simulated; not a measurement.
{"formula": "Bi", "space_group": "R-3m", "property": "surface energy and work function", "of": {"face": "(0 1 -1 2)", "termination": "Bi, with Bi at 0.21 Å beneath it as cut"}, "method": {"name": "r²SCAN+rVV10 on a slab", "program": "dft", "known_error": "In our r²SCAN tests, work functions were 0.2 eV too low on average and up to 0.7 (37 faces of 16 crystals), and five elements' mean surface energies within 21% of measurement; compounds' are untested."}, "notes": ["The surface stress is rough: in our test on one face of a metal, it went from 0.8 to 1.9 N/m with the mesh and the thickness.", "Layers, chains or molecules can stay where the learned potential left them, with forces under the limit, so the outer atoms' moves are unsure.", "The cut breaks 4.6 Bi–Bi (3.07 Å) bonds per nm², besides 4.6 Bi–Bi (3.55 Å) contacts, for the two new faces together.", "The slab is bare and stoichiometric. A learned potential (PET-OMat) chose its cut and starting positions, from which r²SCAN+rVV10 relaxed it. A reconstruction may have been missed, and no other thickness was tried.", "The values leave out spin–orbit coupling."], "structure": {"cell": {"a": 4.52, "c": 12.042}, "sites": [["Bi", "6c", 0, 0, 0.2336]], "relaxed_in": "r²SCAN+rVV10", "starting_structure": "a measured one from the Crystallography Open Database", "slab": {"atoms": 10, "thickness_A": 16.4, "surface_cell": {"a": 4.52, "b": 4.79, "gamma": 90.0}}}, "values": {"surface_energy_J_per_m2": 0.42, "work_function_eV": 4.1, "tensile_surface_stress_averaged_over_directions_N_per_m": -0.6, "outer_atoms_move_out_from_slab_middle_A": {"Bi": -0.31}}, "measured": ["The measured work function is 4.34 eV, from the energies of photoelectrons, on a crystalline evaporated film (Apker et al., Physical Review, 1949).", "The measured work function is 4.23 eV, on the (0001) face, (111) in rhombohedral indices, at about 110 K, by two-photon photoemission, on a single crystal (Bronner and Tegeder, Physical Review B, 2013).", "A measured value depends on the face, and on how clean and flat the surface was.", "Measured on Bi (phase not stated): mean surface energy 0.5 J/m² (513 K).", "Measured on Bi (phase not stated): mean surface energy 0.55 J/m² (523 K, approximate value).", "Measured on Bi (phase not stated): mean surface energy 0.521 J/m² (512 K, in vacuum or argon).", "Measured on Bi (R-3m): work function 4.23 eV (photoelectric).", "Measured on Bi (rhombohedral, R-3m): work function 4.4 eV (photoelectric).", "Measured on Bi (R-3m): work function 4.22 eV (relatively uncertain, photoemission)."], "ground_state": {"method": "r²SCAN+rVV10", "program": "dft", "energy_above_hull_meV_per_atom": 0, "magnetic_order": "none"}, "run_times": {"this_property": ["The learned potential PET-OMat, first guess at the structure, which DFT may not use (2 atoms): 14 s on 4 vCPUs (AMD EPYC).", "The learned potential PET-OMat, screening and relaxations of candidate slabs, 3 runs (at most 112 atoms): from 20 s (1 face) to 66 s (12 faces) on 16 vCPUs (AMD EPYC), summing to 1.9 min.", "r²SCAN+rVV10 relaxation in a fixed cell, 3 runs (64 k-points, cell with vacuum): from 5 s (8 atoms, 6 steps) to 20 s (8 atoms, 5 steps) on 16 vCPUs, summing to 35 s.", "r²SCAN+rVV10 single point, 4 runs: from 13 s (8 atoms, 144 k-points, cell with vacuum) to 34 s (2 atoms, 2,592 k-points) on 4 vCPUs, summing to 99 s.", "r²SCAN+rVV10 single point, 2 runs (144 k-points, cell with vacuum): 9 s (8 atoms) and 11 s (10 atoms) on 16 vCPUs (AMD EPYC).", "Together these used 52 vCPU-minutes.", "These runs were for 3 cuts of its faces together."]}}